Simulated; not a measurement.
{"formula": "Pd4AgSn", "space_group": "C2/m", "property": "optical response and colour of a metal", "method": {"name": "r²SCAN", "program": "dft", "known_error": "In our tests on 21 metals, its reflectance near 633 nm missed the measured one by 4 percentage points in the median, but by 19 to 28 in copper, TiN and AuAl₂, and in an earlier test by 38 in VN."}, "notes": ["The spectrum is that of independent particles, without local fields or spin–orbit coupling. The free electrons' damping isn't calculated, but taken as 0.1 eV. The transitions between bands are smeared by 0.1 eV, and their lifetimes, which would smooth peaks and dips, are left out.", "A reflectance is a flat surface's at normal incidence, and the colour is that of its mirror reflection in daylight. They and ε are means over polarisations. The film is free-standing and has that mean ε, and the sunlight is AM1.5G. The sphere is far smaller than the wavelength, and a value for a range is a mean over photon energy.", "The lowest plasmon is taken as the first energy at which ε₁ rises through zero with an ε₂ under 2, or under 5 if that zero is sharp."], "structure": {"cell": {"a": 8.971, "b": 3.889, "c": 5.812, "beta": 108.41}, "sites": [["Pd", "4i", 0.3333, 0, 0.1693], ["Pd", "4i", 0.3366, 0, 0.6656], ["Ag", "2a", 0, 0, 0], ["Sn", "2c", 0, 0, 0.5]], "relaxed_in": "r²SCAN", "starting_structure": "a calculated one from the Alexandria database"}, "values": {"unscreened_plasma_energy_of_free_electrons_eV": 6.01, "least_unscreened_plasma_energy_over_polarisations_eV": 5.4, "polarisation_of_plasmon_and_onset": "in the direction in which the crystal conducts best", "lowest_plasmon_eV": null, "interband_onset_eV": null, "reflectance_percent": {"450 nm": 50, "550 nm": 56, "633 nm": 62, "650 nm": 63}, "permittivity_at_633_nm": {"ε1": -8.1, "ε2": 14}, "interband_ε2": {"0.5 eV": 65, "0.75 eV": 34, "1 eV": 26, "1.25 eV": 20, "1.5 eV": 18, "2 eV": 13, "3 eV": 9.7, "5 eV": 5.8}, "plasmonic_quality_−ε1/ε2_at_633_nm": 0.57, "colour_CIELAB": {"L*": 80, "a*": 1, "b*": 6, "C*": 6}, "sunlight_absorbed_by_an_opaque_piece_percent": 34, "daylight_through_a_10_nm_film_percent": 32, "width_of_hyperbolic_range_eV": 0.0, "absorption_of_a_small_sphere_in_water_um2_per_um3": {"400 to 700 nm": 22, "700 to 1350 nm": 5.2}, "mean_interband_ε2_from_800_to_2500_nm": 29}, "ground_state": {"method": "r²SCAN", "program": "dft", "energy_above_hull_meV_per_atom": 54, "magnetic_order": "none"}, "notes_on_the_results": {"notes": ["The free electrons' plasma energy is 6.01 eV (6.3 along b, 6.3 at 3° from a and 5.4 nearly perpendicular to the ab plane). The plasmon is given for light polarised in the direction in which the crystal conducts best. That polarisation's ε₁ first rises through zero at 5.00 eV, but with an ε₂ of 5.6 that is too damped to count as a plasmon. That polarisation has no plasmon up to 24 eV.", "For light polarised in the direction in which the crystal conducts best, the ε₂ of the transitions between bands is already over 1 at 0.3 eV, the lowest energy that is looked at, so no onset is given.", "At 633 nm, depending on the polarisation, the reflectance runs from 57 to 66%, a contrast of 8 points by the unrounded values.", "The absorption of a small sphere of it in water has no strong, clear peak between 0.5 and 5 eV, but rises to 72 μm² per μm³ by 5 eV. The sphere's plasmon needs ε₁ near −3.5 and a small ε₂.", "From 6.53 eV to 7.73 eV, ε₁ is negative for one polarisation and positive for another, and that is the widest of several such stretches. But to count as hyperbolic it has to be larger in size than ε₂ in both, and no such range is 0.05 eV wide. Within that stretch it comes nearest at 7.32 eV, where ε is −0.41 + 3.6i at 6° from c and 0.61 + 3.6i nearly perpendicular to the bc plane."]}, "run_times": {"this_property": ["r²SCAN single point with independent-particle optics (6 atoms, 648 k-points, 324-point k-mesh for the optics, 104 bands, k·p interpolation between the k-points): 2.1 min on 4 vCPUs (AMD EPYC)."]}}